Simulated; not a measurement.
{"formula": "C4H16B2N2", "space_group": "P-1", "property": "lattice thermal conductivity", "of": {"temperature_K": 600}, "method": {"name": "the phonons' Boltzmann equation with three-phonon, four-phonon and isotope scattering, and wave-like tunnelling between branches, on forces from r²SCAN+rVV10", "program": "The DFT code, phono3py 4.13 and FourPhonon 1.3, with our own scripts for the force constants", "known_error": "In our tests near 300 K, some in PBEsol, crystals that were too anharmonic for this method or had imaginary modes came out at 0.3 to 4 times the measured value."}, "notes": ["An element's sites are numbered in the order in which the structure lists them.", "Wavevectors q are in the reciprocal axes of the conventional cell.", "The remaining notes are on the crystal's structure and ground state.", "In a crystal of molecules, the gap in r²SCAN+rVV10 was typically 35 to 45% narrower than by G₀W₀ in our tests."], "caution": "Some of these results are doubtful; see the notes after them.", "values": {"conductivity_W_per_m_K": null}, "structure": {"cell": {"a": 5.623, "b": 5.838, "c": 6.137, "alpha": 80.11, "beta": 81.91, "gamma": 66.43}, "sites": [["C", "2i", 0.1759, 0.1672, 0.1723], ["C", "2i", 0.2856, 0.6707, 0.7304], ["H", "2i", 0.1637, 0.7107, 0.316], ["H", "2i", 0.1425, 0.1387, 0.0095], ["H", "2i", 0.2261, 0.1517, 0.6002], ["H", "2i", 0.1776, 0.3552, 0.1622], ["H", "2i", 0.2905, 0.4804, 0.738], ["H", "2i", 0.3171, 0.6991, 0.894], ["H", "2i", 0.3635, 0.0276, 0.2214], ["H", "2i", 0.44, 0.6922, 0.6111], ["B", "2i", 0.0192, 0.1381, 0.5889], ["N", "2i", 0.0318, 0.8572, 0.662]], "relaxed_in": "r²SCAN+rVV10", "starting_structure": "a measured one from the Crystallography Open Database"}, "ground_state": {"method": "r²SCAN+rVV10", "program": "dft", "energy_above_hull_meV_per_atom": 228, "magnetic_order": "none"}, "notes_on_the_results": {"notes": ["The conductivity isn't settled, since the calculation gives its phonons a mean width of 43.8% of their frequencies, counting none as over 100%, which is too wide for the method, whose limit is 8%. That width may be the method's error, since the crystal has stiff bonds, with phonons up to 3141 cm⁻¹, and where such bonds swing, as in a molecular ion, this method can overstate four-phonon scattering. Without four-phonon scattering, whose calculated rates are unsure once they are so high, the mean width would be 2.4%. The fitted force constants give no imaginary phonon.", "Much of the heat would pass by tunnelling between modes, which this method overestimates in a crystal of weakly bound layers, chains or molecules. The solution itself came to 5.80 W/(m K), as a mean over directions. That and the figures below may be far off, and count as no values. In our tests, crystals that were too anharmonic mostly came out at 0.4 to 0.9 times their measured conductivities, but CuI at 4 times. The force constants were fitted to the forces in 142 randomly displaced supercells, with Born charges found by perturbation theory with r²SCAN.", "By direction, the solution came to 5.93 W/(m K) along a, 6.21 along b and 5.58 along c, and its principal values are 5.23, 5.79 and 6.39. The lowest lies 28° from the normal to a and b. The lowest isn't settled, since much of it is tunnelling between modes, which this method overestimates across weakly bound layers or chains. The middle principal value, 5.79, may be too high, since 98% of it is tunnelling between modes, which this method overestimates across weakly bound chains or molecules.", "The heat capacity is 2.99 MJ/(m³ K). In displacements as large as classical thermal motion's, the cubic forces are 18% of the harmonic ones. The strongest bonds set that figure, which says little of a loosely held atom. Over all the modes, most of which carry little heat, the phonons' widths are on average 43.8% of their frequencies, and would be 2.4% without four-phonon scattering. Four-phonon collisions make 49% of the scattering of those that carry the heat.", "Half of the heat is carried by phonons below 45 cm⁻¹, and nine tenths below 72, in a spectrum that reaches 3141 and whose widest gap runs from 1512 to 2451. Half is carried by free paths of over 3.1 nm, in modes that hold 0.44% of the heat capacity. Half is carried by phonons that are faster than 2.4 km/s, and half by those that live longer than 1.1 ps. These medians follow whichever modes still carry the heat, so more scattering can raise them.", "By frequency, 18% of the heat is carried below 30 cm⁻¹, and from there, in steps of 10 cm⁻¹, the shares are 22, 15, 24, 10, 4, 2 and 1%, with 4% above 100. By branch, counted from the lowest at each wavevector, the first 6 carry 32, 37, 24, 2, 1 and 1%, and the other 66 together 3%.", "These are the 8 modes with the largest shares of the heat on this mesh of 245 wavevectors, each with its number of equivalent wavevectors, its frequency, speed and lifetime, and their joint share: branch 2 at q = (0, 0, 1/5), ×2, 31 cm⁻¹, 2.7 km/s, 2.5 ps, 4.7%; branch 3 at q = (0, 1/7, 0), ×2, 35 cm⁻¹, 3.7 km/s, 1.5 ps, 3.7%; branch 3 at q = (1/7, 0, 0), ×2, 42 cm⁻¹, 4.0 km/s, 1.1 ps, 3.4%; branch 1 at q = (0, 1/7, 0), ×2, 25 cm⁻¹, 2.8 km/s, 2.3 ps, 3.3%; branch 3 at q = (1/7, 1/7, 1/5), ×2, 54 cm⁻¹, 3.2 km/s, 1.5 ps, 3.2%; branch 2 at q = (1/7, 0, 0), ×2, 20 cm⁻¹, 2.2 km/s, 3.0 ps, 2.8%; branch 2 at q = (0, 1/7, 0), ×2, 27 cm⁻¹, 3.0 km/s, 1.7 ps, 2.6%; branch 3 at q = (1/7, 0, 1/5), ×2, 56 cm⁻¹, 3.6 km/s, 0.98 ps, 2.5%. The modes nearest Γ also stand for the longer waves that the mesh misses, so their shares, and those of the lowest frequencies, depend on the mesh. The four-phonon rates are sampled at random, so the lifetime and share of a mode that is scattered mostly that way can be far off.", "It would be 12% higher without four-phonon scattering, the same with one isotope of each element, and the same by relaxation times. Tunnelling between modes gives 97% of it, or 5.6 W/(m K), which is left out of the shares of the heat above. In grains of 100 nm, whose walls scatter every phonon, it is 5.80 W/(m K), or 100% as much. That includes 5.6 W/(m K) of tunnelling, which was calculated again with the walls' scattering added to the modes' widths. Of the heat in those grains, tunnelling aside, half is carried below 45 cm⁻¹ and nine tenths below 73, and the lowest three branches carry 93%. Tunnelling isn't calculated again for the mean values without four-phonon scattering and with one isotope of each element, but is held at 5.6 W/(m K).", "By the fitted force constants, the lowest optical mode at Γ is 79 cm⁻¹, with 60% of its kinetic energy on C (32% on C1 and 28% on C2) and 27% on H; and the lowest mode of the waves that double the cell, at q = (0, 0, 1/2), is 41 cm⁻¹, with 31% of its kinetic energy on B, 29% on C (18% on C2 and 12% on C1), 24% on N and 16% on H. A mode can be low because its atoms are heavy, so these shares needn't show which atom is held most loosely.", "At 600 K its phonons are strongly damped. Heat then also shifts their frequencies, which is left out, and can change the value by a third or more. The widths and the four-phonon share may be too high, and the conductivity too low, since the crystal has stiff bonds, with phonons up to 3141 cm⁻¹, and where such bonds swing, as in a molecular ion, this method can overstate four-phonon scattering. Hydrogen's zero-point motion is large, and its effect on the force constants is left out. In our test, r²SCAN gave LiH 1.5 times its measured conductivity, and NaH 3 times a pressed pellet's.", "In its harmonic spectrum, by frozen waves, a mode at Γ or on the zone's boundary is too soft, beside the calculation's noise, to be sure of its frequency or that it's real.", "The remaining notes are on the crystal's structure and ground state.", "Its volume ends 8% smaller than in the measured structure from which it began. The calculation leaves out thermal and zero-point expansion."]}, "run_times": {"this_property": ["Drawing of randomly displaced supercells: 6 s on 4 vCPUs (AMD EPYC).", "r²SCAN+rVV10 single point, 142 runs: from 3 s (72 atoms, 6 k-points) to 23 s (120 atoms, 9 k-points) on 16 vCPUs, summing to 20 min.", "r²SCAN+rVV10 single point, 4 runs (72 atoms, 4 k-points): 12 to 16 s each on 4 vCPUs (Intel Xeon), summing to 56 s.", "r²SCAN DFPT permittivity and Born charges with their ground state (24 atoms, 60 k-points, further k-points of its own for the field's response): 11 s on 16 vCPUs (Intel Xeon).", "phono3py and FourPhonon, phonon Boltzmann transport with three-phonon scattering and randomly sampled four-phonon processes, after a fit of force constants to given forces (24 atoms, 245 three-phonon q-points): 18 min on 16 vCPUs (AMD EPYC).", "Together these used 10 vCPU-hours."]}}